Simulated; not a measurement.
{"formula": "K2Pb(OH)6", "space_group": "R-3", "property": "electric field gradients and quadrupole couplings", "method": {"name": "r²SCAN", "program": "dft", "known_error": "In our tests on 74 crystals, 83 quadrupole couplings of various elements lay typically 10% from the measured ones, and within 25% four times in five, though small ones can be far off."}, "notes": ["The gradients are for atoms at rest. Vzz is the tensor's principal value of largest size. A coupling is the size of eQVzz/h, for the isotope's tabulated quadrupole moment Q (Stone, IAEA, INDC(NDS)-0833, 2021).", "Spin–orbit coupling is left out, which can move the gradients at and beside Pb. In our tests it moved some heavy elements' by next to nothing, and Bi's in Bi₂Se₃ by over half.", "We haven't compared a gradient at Pb with measurement, so the known error doesn't cover it.", "Our tests had no ²H. Where water or a CH₃, NH₃ or NH₄ group turns, a measured coupling is an average, and can be far smaller.", "The remaining notes are on the crystal's structure and ground state.", "The gap in r²SCAN is typically 20 to 30% too narrow, by our tests."], "caution": "Some of these results are doubtful; see the notes after them.", "values": {"sites": {"K": {"Vzz_1e21_V_per_m2": -0.64, "asymmetry": 0.0, "Vzz_axis": "along c", "isotope": "39K", "quadrupole_coupling_size_MHz": 0.939, "highest_NQR_line_MHz": 0.47}, "Pb": {"Vzz_1e21_V_per_m2": -3.34, "asymmetry": 0.0}, "O": {"Vzz_1e21_V_per_m2": -10.7, "asymmetry": 0.85, "isotope": "17O", "quadrupole_coupling_size_MHz": 6.62, "highest_NQR_line_MHz": 1.8}, "H": {"Vzz_1e21_V_per_m2": 3.56, "asymmetry": 0.05, "isotope": "2H", "quadrupole_coupling_size_MHz": 0.246, "highest_NQR_line_MHz": 0.188}}}, "structure": {"cell": {"a": 6.641, "c": 12.839}, "sites": [["K", "6c", 0, 0, 0.2875], ["Pb", "3a", 0, 0, 0], ["O", "18f", 0.0293, 0.4472, 0.762], ["H", "18f", 0.0018, 0.449, 0.1953]], "relaxed_in": "r²SCAN", "starting_structure": "a calculated one from the Materials Project"}, "ground_state": {"method": "r²SCAN", "program": "dft", "energy_above_hull_meV_per_atom": 0, "magnetic_order": "none"}, "notes_on_the_results": {"notes": ["Where the asymmetry is near 1, Vzz's sign and axis say little."]}, "run_times": {"this_property": ["r²SCAN single point with electric field gradients (15 atoms, 7×7×7 k-mesh): 10 s on 4 vCPUs (AMD EPYC)."]}}